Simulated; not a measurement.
{"formula": "Y2AgGe", "space_group": "Amm2", "property": "electric field gradients and quadrupole couplings", "method": {"name": "r²SCAN", "program": "dft", "known_error": "In our tests on 74 crystals, 83 quadrupole couplings of various elements lay typically 10% from the measured ones, and within 25% four times in five, though small ones can be far off."}, "notes": ["The gradients are for atoms at rest. Vzz is the tensor's principal value of largest size. A coupling is the size of eQVzz/h, for the isotope's tabulated quadrupole moment Q (Stone, IAEA, INDC(NDS)-0833, 2021). A site's number counts its element's sites in the structure's order."], "caution": "Some of these results are doubtful; see the notes after them.", "values": {"sites": {"Y1": {"Vzz_1e21_V_per_m2": 0.79, "asymmetry": 0.74}, "Y2": {"Vzz_1e21_V_per_m2": 3.22, "asymmetry": 0.7}, "Ag": {"Vzz_1e21_V_per_m2": -4.97, "asymmetry": 0.69}, "Ge": {"Vzz_1e21_V_per_m2": -4.03, "asymmetry": 0.07, "Vzz_axis": "along b", "isotope": "73Ge", "quadrupole_coupling_size_MHz": 19.1, "highest_NQR_line_MHz": 3.19}}}, "structure": {"cell": {"a": 4.287, "b": 4.11, "c": 10.97}, "sites": [["Y", "2a", 0, 0, 0], ["Y", "2b", 0.5, 0, 0.2763], ["Ag", "2a", 0, 0, 0.7164], ["Ge", "2b", 0.5, 0, 0.553]], "relaxed_in": "r²SCAN", "starting_structure": "a calculated one from the Open Quantum Materials Database"}, "ground_state": {"method": "r²SCAN", "program": "dft", "energy_above_hull_meV_per_atom": 59, "magnetic_order": "none"}, "notes_on_the_results": {"notes": ["By Löwdin's projections, Ge's p orbital along the axis of Vzz holds 1.18 electrons, and the two across it 1.17 each on average. These counts move charge from anions to cations, so they compare only between sites with like neighbours, and to about 0.03 electron. In our tests an imbalance of under 0.2 electron followed the gradient poorly.", "At Y1, Y2 and Ag, a coarser mesh of k-points may change the gradient by up to a quarter, or by 0.04 × 10²¹ V/m² where it is small."]}, "run_times": {"this_property": ["r²SCAN single point with electric field gradients, 2 runs (4 atoms): 16 s (4,200 k-points) and 46 s (11,172 k-points) on 16 vCPUs (AMD EPYC).", "r²SCAN single point (4 atoms, 2,160 k-points): 31 s on 4 vCPUs (AMD EPYC).", "Together these used 19 vCPU-minutes."]}}